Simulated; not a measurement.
{"formula": "C18H20N2NiO4", "space_group": "P-1", "property": "refractive index and optical absorption", "method": {"name": "r²SCAN+rVV10 by independent particles, moved to HSE06's gap, without excitons, local fields, phonons or spin–orbit coupling", "program": "dft"}, "notes": ["The onsets rest on HSE06's gap, which is too narrow in such crystals, and leave out excitons, which lower a real edge and so take back much of that error, or reverse it. In our two tests, that gap lay 0.3 and 0.4 eV above the measured edge of absorption.", "Coordinates of k are in the reciprocal axes of the conventional cell."], "caution": "Some of these results are doubtful; see the notes after them.", "values": {"refractive_index_at_long_wavelengths": 1.84, "electronic_permittivity": 3.4, "refractive_index_at_589_nm": 1.91, "refractive_index_at_589_nm_by_polarisation": {"at 30° from b": 1.56, "at 32° from c": 1.93, "at 37° from a": 2.19}, "birefringence_at_long_wavelengths": 0.544, "birefringence_at_589_nm": 0.627, "abbe_number": 16, "onset_of_direct_absorption_at_1_per_μm_eV": 3.55, "onset_above_band_gap_eV": 0.38, "onset_of_direct_absorption_at_10_per_μm_eV": 3.74, "direct_absorption_at_589_nm_per_μm": 0, "efficiency_of_an_ideal_solar_cell_0.5_μm_thick_by_direct_absorption_percent": 1.1}, "structure": {"cell": {"a": 6.191, "b": 7.85, "c": 8.48, "alpha": 72.81, "beta": 80.21, "gamma": 85.88}, "sites": [["N", "2i", 0.2089, 0.9093, 0.8563], ["H", "2i", 0.0149, 0.5353, 0.3467], ["H", "2i", 0.0274, 1.0172, 0.7018], ["H", "2i", 0.0684, 0.5642, 0.1298], ["H", "2i", 0.0799, 0.6222, 0.7358], ["H", "2i", 0.2387, 0.3529, 1.0363], ["H", "2i", 0.2842, 0.1836, 0.2592], ["H", "2i", 0.3099, 0.7985, 0.4429], ["H", "2i", 0.3371, 0.367, 0.524], ["H", "2i", 0.458, 0.3558, 0.2512], ["H", "2i", 0.5022, 0.8633, 0.6188], ["Ni", "1a", 0, 0, 0], ["C", "2i", 0.0542, 0.4797, 0.7584], ["C", "2i", 0.2639, 0.3733, 0.7789], ["C", "2i", 0.3345, 0.8184, 0.1835], ["C", "2i", 0.3384, 0.319, 0.9317], ["C", "2i", 0.3928, 0.3282, 0.6444], ["C", "2i", 0.3974, 0.8285, 0.88], ["C", "2i", 0.4102, 0.7642, 0.3381], ["C", "2i", 0.4628, 0.7765, 0.0442], ["C", "2i", 0.4524, 0.2135, 0.2622], ["O", "2i", 0.1466, 0.9081, 0.1758], ["O", "2i", 0.1641, 0.9426, 0.6953]], "relaxed_in": "r²SCAN+rVV10", "starting_structure": "a measured one from the Crystallography Open Database"}, "ground_state": {"method": "r²SCAN+rVV10", "program": "dft", "energy_above_hull_meV_per_atom": 212, "magnetic_order": "none"}, "notes_on_the_results": {"notes": ["The shift to HSE06's gap, of 1.42 eV, is probably set by d or f levels. It would then be false for the other transitions, and this spectrum far from the real one.", "Every transition is moved up by 1.42 eV, which makes the least direct gap 3.22 eV, as in HSE06. The band gap in HSE06 is 3.18 eV, and without phonons nothing is absorbed between the two.", "The transition across r²SCAN+rVV10's least direct gap, at the zone-boundary point k = (0, 0.5, 0.5), is forbidden or nearly so: its Kane energy 2|p|²/m is under 0.01 eV. The first transition at that point whose mean Kane energy is 1 eV or more lies 2.24 eV higher.", "Direct absorption that is under 1 per μm, but can still matter in a thick piece, begins at the least direct gap of 3.22 eV.", "Some polarisation reaches 1 per μm at 3.54 eV, and at 3.83 eV all of them do, a spread of 0.29 eV. The first polarisation lies at 26° from c and the last at 24° from b, 81° apart.", "Up to 10 eV, the mean ε₂, smoothed by 0.1 eV, has 6 peaks, of which the lowest in energy and the most prominent are 1.1 at 3.8 eV, 3.5 at 4.6 eV, 3.8 at 5.6 eV and 3.4 at 6.9 eV.", "Sunlight (AM1.5G) offers 1.1 mA/cm² above the band gap of 3.18 eV, of which a film 500 nm thick on a mirror, with no reflection at its front, absorbs 0.4. With only the radiative loss of a perfect absorber with that gap, a film's efficiency would be 1.1%.", "If this gap lies between the filled and the empty d levels of Ni, HSE06 may overstate it, since in pyrite it sets such levels over 1 eV farther apart than GW does (Zhang and Jiang, 2021, Front. Chem. 9, 747972). The onsets would then be too high, and the index too low.", "The remaining notes are on the crystal's structure and ground state.", "Its volume ends 7% smaller than in the measured structure from which it began. The calculation leaves out thermal and zero-point expansion.", "In our tests on crystals of molecules, so narrow a gap in r²SCAN+rVV10 was typically 40 to 50% narrower than HSE06's."], "on_the_method": {"known_error": "In our test on pyrite, in which so large a shift was set by d levels, this method put the edge of absorption over 1 eV too high."}}, "run_times": {"this_property": ["HSE06 single point with band energies (45 atoms, 24 k-points, bands at 5 k-points): 21 s on 16 vCPUs (AMD EPYC).", "r²SCAN+rVV10 single point with independent-particle optics (45 atoms, 48 k-points, 178 bands, k·p interpolation between the k-points): 45 s on 16 vCPUs (AMD EPYC).", "r²SCAN+rVV10 single point with independent-particle optics (45 atoms, 48 k-points, 1 k-point for the optics, 62 empty bands): 26 s on 16 vCPUs (AMD EPYC).", "Together these used 25 vCPU-minutes."]}}